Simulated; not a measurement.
{"formula": "Cu2HgSnSe2S2", "space_group": "C2", "property": "quasiparticle band gap", "method": {"name": "G₀W₀ from HSE06 with the DFT code's correction for the incomplete basis, without phonons or spin–orbit coupling", "program": "The DFT code, with the basis correction from", "known_error": "In our tests on 40 compounds of Cu, G₀W₀ from HSE06 with the basis correction and the self-energy's diagonal alone missed 27 measured band gaps by 0.2 eV on average (by 5% in the median) and by 0.9 at worst, and was too wide in 20 and too narrow in 7. It lay from 0.15 eV above to 0.96 eV above the 13 measured optical gaps, which excitons can lower, and differed from them by 14% in the median. Spin–orbit coupling was included in 1 of those tests."}, "notes": ["Spin–orbit coupling on Hg and Sn can narrow the gap by tenths of an eV or more where their p or d states form a band edge, above all a degenerate one.", "The remaining notes are on the crystal's structure and ground state.", "r²SCAN puts Cu's and Ag's filled d levels too high, so such a compound's gap is typically 0.6 to 1.1 eV too narrow, and can close."], "values": {"band_gap_eV": 0.63, "gap_type": "direct", "valence_top_at": "Γ", "conduction_bottom_at": "Γ", "least_direct_gap_eV": 0.63, "numerical_error_eV": 0.26, "quasiparticle_weight_at_valence_top": 0.71, "quasiparticle_weight_at_conduction_bottom": 0.75, "gap_between_the_same_states_in_HSE06_eV": 0.51, "gap_between_the_same_states_with_bare_exchange_eV": 6.9, "band_gap_with_spin_orbit_eV": null}, "structure": {"cell": {"a": 12.547, "b": 5.716, "c": 5.73, "beta": 116.69}, "sites": [["Cu", "4c", 0.2502, 0, 0.2793], ["Hg", "2a", 0, 0.4961, 0], ["Sn", "2b", 0, 0.0124, 0.5], ["Se", "4c", 0.1445, 0.7621, 0.8853], ["S", "4c", 0.1389, 0.2444, 0.3974]], "relaxed_in": "r²SCAN", "starting_structure": "a calculated one from the Open Quantum Materials Database"}, "ground_state": {"method": "r²SCAN", "program": "dft", "energy_above_hull_meV_per_atom": 20, "band_gap_eV": 0.0, "band_gap_with_spin_orbit_eV": 0.0, "magnetic_order": "none"}, "notes_on_the_results": {"notes": ["On 72 k-points, with the screening and the empty bands cut off at 100 eV, G₀W₀'s gap is an unconverged 0.24 eV between the final edge states. Extrapolating the mesh, from 32 and 72 points, changes that by +0.06 eV. The DFT code's own correction for the incomplete basis, taken from two further runs on that finer mesh, one without it and one with it and with the program's own choice of bands and screening cutoff, changes it by +0.33 eV. The numerical error is about ±0.26 eV, mostly from the basis. The basis's share of that error isn't measured for this crystal, but is taken as 40% of the correction, and at least 0.25 eV.", "The compact d levels of Cu converge very slowly with the basis in GW, so where they form a band edge, the gap rests on the DFT code's correction for that basis, and may be off by a few tenths of an eV.", "The gap with spin–orbit coupling isn't given. The coupling's effect is taken from r²SCAN's band edges, and without a hybrid the crystal has hardly any gap.", "As is usual, this G₀W₀ takes only the self-energy's diagonal, and linearises the quasiparticle equation. The weights Z are from the runs without the basis correction.", "The DFT code gives the quasiparticle levels and their correction for the basis, and our own scripts extrapolate them in k-points and interpolate them onto a denser mesh of k-points."]}, "run_times": {"this_property": ["G₀W₀@HSE06 quasiparticle energies with their ground state (8 atoms, 32 k-points, 475 bands, 100 eV screening cutoff): 77 s on 16 vCPUs (Intel Xeon).", "G₀W₀@HSE06 quasiparticle energies with their ground state (8 atoms, 72 k-points, 475 bands, 100 eV screening cutoff): 76 s on 60 vCPUs (Intel Xeon).", "r²SCAN single point with band energies (8 atoms, 245 k-points, bands at 28 k-points): 50 s on 4 vCPUs (Intel Xeon).", "G₀W₀@HSE06 quasiparticle energies without the basis correction, with their ground state (8 atoms, 72 k-points, 475 bands, 100 eV screening cutoff): 5.5 min on 4 vCPUs (Intel Xeon).", "G₀W₀@HSE06 quasiparticle energies with the basis correction, with their ground state (8 atoms, 72 k-points, 305 bands, 100 eV screening cutoff): 3.8 min on 4 vCPUs (Intel Xeon).", "Together these used 2.3 vCPU-hours."]}}